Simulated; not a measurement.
{"material": "amorphous HfTiO₄ on InAs", "family": "amorphous insulators on silicon, germanium and other cubic channels", "design": {"channel": "InAs", "host": "Ti", "guest": "Hf", "share": 0.5, "nitrogen": 0}, "what": "one periodic stack of amorphous HfTiO₄ and InAs(001), with two interfaces", "formula": "Hf25In48Ti25As40O112", "method": "A stack is periodic, with two abrupt interfaces on InAs(001), and has no native oxide, interlayer, hydrogen or fixed charge. Both of the channel's faces end in In. The insulator has just enough extra anions to take the electrons of the faces' cut bonds. The insulator was melted and quenched between the faces by the learned potential PET-MAD, with every mass set to 25 u, under restraints that keep the channel whole, its back bonds free of anions, the anions apart and the film unpolarised. Then r²SCAN relaxed it for up to about eight steps at one k-point, with the channel's inner planes held, and lined up the two sides by the potentials at their atoms. The insulator's edges are medians over 6 cells of the glass alone, which PET-MAD quenched and r²SCAN relaxed. They are from PBE0 with 1/ε∞ of exact exchange, in one snapshot of PET-MAD's zero-point and 300 K vibrations. The channel's edges are HSE06's at r²SCAN's lattice, with the valence edge raised as spin–orbit coupling raises r²SCAN's. The code is our DFT code, but for the channel's lattice and spin–orbit shift and the glass's ε∞, which are VASP's.", "check_against_measurements": {"summary": "This method failed its check, against internal photoemission from one group on 12 channels and photoemission from seven groups on silicon. Between channels, a change in the insulator's conduction edge over the channel's valence edge was 0.68 eV off (root mean square), where 0.5 was allowed and predicting no change gives 0.70. A change of insulator was 0.69 eV off for electrons, against 0.64, and 0.87 for holes, against 0.92. Without silica, both were about twice as far off as predicting no change. Against internal photoemission, the conduction edges of insulators other than silica lay 0.5 eV too low on silicon, on average, and 0.5 eV too high on germanium. Barriers for holes were 0.7 eV too high on average, and Al₂O₃'s and HfO₂'s on silicon 0.9 to 2.3 eV too high. Nine of the alloy channels weren't compared, SiGe among them. The channel's gap, which the barrier for electrons subtracts, is unchecked, as are the density, the permittivity and the bonds.", "properties": {}}, "caveats": ["The potential feels no long-range field, and it sets where the ions near the interface end up, and so the interface's dipole. Melting eight pairs again in r²SCAN moved their mean barriers by up to 0.7 eV, and the standard errors leave that out.", "A stack has a gap if r²SCAN gives it over 0.3 eV at its one k-point. The others are averaged in, and the mean is unsound if they are the majority.", "By our own rule, a cell is partly crystallised if its cations' strongest Bragg peak is over half a perfect crystal's. Glassy ones have 0.15 to 0.4 of it, and some lie between.", "The hybrid's gaps of these glasses can miss those of real films by about 2 eV either way. Silica's is 9.9 eV against a measured 8.9 (Afanas'ev and Stesmans, 2000)."], "this_stack": {"electron_barrier_ev": 2.651, "hole_barrier_ev": 2.243, "r2scan_gap_at_one_k_point_ev": 1.318}, "mean_of_all_stacks": {"electron_barrier_ev": 2.378, "hole_barrier_ev": 2.516, "percent_with_a_gap": 100.0}, "partly_crystallised": false, "strongest_bragg_peak_of_the_cations": 0.2, "mean_atom_of_the_channel_faces": {"bonds_to_insulator_anions": 2.438, "bonds_to_insulator_cations": 0.062, "bonds_along_the_face": 0.0, "share_with_under_four_bonds": 0.0}, "largest_force_left_ev_angstrom": 0.095, "quench_ps": 13.8, "structure_from_learned_potential": {"lattice_angstrom": [[12.219, 0.0, 0.0], [0.0, 12.219, 0.0], [0.0, 0.0, 33.162]], "sites_fractional": [["In", 0.0128, 0.0017, 0.4543], ["In", 0.2151, 0.2301, 0.458], ["In", 0.9867, 0.5012, 0.4561], ["In", 0.2802, 0.7695, 0.4683], ["In", 0.4815, 0.0103, 0.4585], ["In", 0.7608, 0.2555, 0.4566], ["In", 0.555, 0.5489, 0.4635], ["In", 0.774, 0.7874, 0.4644], ["As", 0.1242, 0.3824, 0.4132], ["As", 0.3663, 0.1378, 0.4129], ["As", 0.1476, 0.8769, 0.4139], ["As", 0.3906, 0.6336, 0.42], ["As", 0.6255, 0.3818, 0.418], ["As", 0.8805, 0.1262, 0.4117], ["As", 0.627, 0.8887, 0.4187], ["As", 0.876, 0.6416, 0.4136], ["In", 0.004, 0.2545, 0.3668], ["In", 0.2537, 0.0049, 0.3664], ["In", 0.0114, 0.7573, 0.3694], ["In", 0.2592, 0.5073, 0.3701], ["In", 0.5019, 0.2577, 0.369], ["In", 0.7514, 0.0019, 0.3678], ["In", 0.5068, 0.7558, 0.3697], ["In", 0.7549, 0.5049, 0.3694], ["As", 0.125, 0.125, 0.3224], ["As", 0.375, 0.375, 0.3224], ["As", 0.125, 0.625, 0.3224], ["As", 0.375, 0.875, 0.3224], ["As", 0.625, 0.125, 0.3224], ["As", 0.875, 0.375, 0.3224], ["As", 0.625, 0.625, 0.3224], ["As", 0.875, 0.875, 0.3224], ["In", 0.0, 0.0, 0.2763], ["In", 0.25, 0.25, 0.2763], ["In", 0.0, 0.5, 0.2763], ["In", 0.25, 0.75, 0.2763], ["In", 0.5, 0.0, 0.2763], ["In", 0.75, 0.25, 0.2763], ["In", 0.5, 0.5, 0.2763], ["In", 0.75, 0.75, 0.2763], ["As", 0.125, 0.375, 0.2303], ["As", 0.375, 0.125, 0.2303], ["As", 0.125, 0.875, 0.2303], ["As", 0.375, 0.625, 0.2303], ["As", 0.625, 0.375, 0.2303], ["As", 0.875, 0.125, 0.2303], ["As", 0.625, 0.875, 0.2303], ["As", 0.875, 0.625, 0.2303], ["In", 0.0, 0.25, 0.1842], ["In", 0.25, 0.0, 0.1842], ["In", 0.0, 0.75, 0.1842], ["In", 0.25, 0.5, 0.1842], ["In", 0.5, 0.25, 0.1842], ["In", 0.75, 0.0, 0.1842], ["In", 0.5, 0.75, 0.1842], ["In", 0.75, 0.5, 0.1842], ["As", 0.125, 0.125, 0.1382], ["As", 0.375, 0.375, 0.1382], ["As", 0.125, 0.625, 0.1382], ["As", 0.375, 0.875, 0.1382], ["As", 0.625, 0.125, 0.1382], ["As", 0.875, 0.375, 0.1382], ["As", 0.625, 0.625, 0.1382], ["As", 0.875, 0.875, 0.1382], ["In", 0.0069, 0.994, 0.0945], ["In", 0.2505, 0.2476, 0.0904], ["In", 0.0056, 0.4968, 0.0924], ["In", 0.2486, 0.7513, 0.0888], ["In", 0.4876, 0.0065, 0.0924], ["In", 0.7453, 0.2549, 0.0924], ["In", 0.4988, 0.5002, 0.0934], ["In", 0.7546, 0.7431, 0.0937], ["As", 0.1337, 0.3802, 0.0427], ["As", 0.3584, 0.1141, 0.0407], ["As", 0.1219, 0.8833, 0.0426], ["As", 0.375, 0.6098, 0.0433], ["As", 0.613, 0.3742, 0.0451], ["As", 0.8879, 0.1311, 0.0551], ["As", 0.6176, 0.8688, 0.0545], ["As", 0.8779, 0.6169, 0.0458], ["In", 0.0034, 0.248, 0.0037], ["In", 0.2144, 0.0185, 0.9857], ["In", 0.9869, 0.7592, 0.9998], ["In", 0.2795, 0.467, 0.991], ["In", 0.4919, 0.241, 0.0002], ["In", 0.742, 0.0151, 0.0206], ["In", 0.5213, 0.7297, 0.0066], ["In", 0.7749, 0.4613, 0.0046], ["O", 0.549, 0.9929, 0.6959], ["O", 0.1619, 0.4933, 0.8481], ["O", 0.7867, 0.6019, 0.5709], ["Ti", 0.8136, 0.1167, 0.5548], ["O", 0.6209, 0.7128, 0.5889], ["Hf", 0.8876, 0.83, 0.7478], ["O", 0.7204, 0.2888, 0.7588], ["O", 0.4254, 0.0519, 0.5589], ["O", 0.3738, 0.0003, 0.8283], ["Hf", 0.5192, 0.8376, 0.9177], ["Ti", 0.4037, 0.6175, 0.5501], ["O", 0.918, 0.9923, 0.7593], ["O", 0.9826, 0.9414, 0.6457], ["Hf", 0.108, 0.1844, 0.5454], ["O", 0.1043, 0.1168, 0.4883], ["Hf", 0.8332, 0.1397, 0.7587], ["O", 0.4107, 0.7743, 0.9607], ["O", 0.9979, 0.5571, 0.8989], ["O", 0.6975, 0.6348, 0.4818], ["O", 0.931, 0.8568, 0.4763], ["O", 0.8568, 0.6319, 0.6448], ["O", 0.7673, 0.2906, 0.8725], ["O", 0.315, 0.5087, 0.534], ["O", 0.7686, 0.0755, 0.6539], ["O", 0.8723, 0.4532, 0.7187], ["O", 0.9457, 0.1816, 0.8872], ["O", 0.1416, 0.0708, 0.8641], ["O", 0.8589, 0.2246, 0.7081], ["O", 0.9505, 0.2339, 0.5431], ["Hf", 0.9567, 0.6124, 0.5891], ["Ti", 0.7563, 0.8257, 0.9517], ["O", 0.308, 0.2087, 0.788], ["O", 0.9237, 0.4353, 0.5861], ["Ti", 0.0311, 0.7629, 0.5052], ["O", 0.0845, 0.1211, 0.9686], ["Ti", 0.7539, 0.3712, 0.7127], ["Hf", 0.1665, 0.5337, 0.7868], ["O", 0.953, 0.6643, 0.5316], ["O", 0.8152, 0.6613, 0.7452], ["O", 0.5479, 0.1275, 0.4966], ["O", 0.7377, 0.8006, 0.531], ["O", 0.378, 0.1728, 0.8666], ["Ti", 0.0286, 0.382, 0.6207], ["O", 0.9051, 0.9898, 0.8457], ["O", 0.0097, 0.3093, 0.9418], ["Ti", 0.6834, 0.6586, 0.5383], ["O", 0.787, 0.4621, 0.9373], ["O", 0.7642, 0.1621, 0.815], ["O", 0.1964, 0.6817, 0.8059], ["O", 0.7943, 0.8042, 0.8045], ["O", 0.5866, 0.8128, 0.7472], ["O", 0.5957, 0.951, 0.8082], ["O", 0.708, 0.0411, 0.7416], ["Ti", 0.4632, 0.7788, 0.6238], ["O", 0.587, 0.779, 0.8696], ["Ti", 0.9096, 0.819, 0.6523], ["Hf", 0.8512, 0.2999, 0.9281], ["O", 0.3775, 0.5885, 0.8513], ["Ti", 0.4013, 0.9012, 0.5451], ["Hf", 0.819, 0.6023, 0.8053], ["O", 0.1303, 0.682, 0.478], ["O", 0.2054, 0.6779, 0.8836], ["O", 0.3592, 0.9217, 0.4885], ["O", 0.5397, 0.8688, 0.5428], ["Hf", 0.0375, 0.9354, 0.5865], ["O", 0.5777, 0.8945, 0.6234], ["O", 0.3766, 0.3831, 0.8737], ["O", 0.0308, 0.4959, 0.6557], ["O", 0.8411, 0.3109, 0.9903], ["Hf", 0.6121, 0.7895, 0.8114], ["O", 0.9741, 0.2573, 0.6393], ["Hf", 0.4599, 0.5579, 0.7949], ["Hf", 0.6844, 0.9483, 0.6682], ["O", 0.2086, 0.3116, 0.9069], ["O", 0.226, 0.863, 0.836], ["O", 0.6248, 0.1171, 0.995], ["O", 0.1832, 0.9989, 0.7778], ["O", 0.781, 0.8598, 0.6185], ["O", 0.6324, 0.7287, 0.9553], ["Ti", 0.8088, 0.134, 0.8675], ["O", 0.1373, 0.0612, 0.5805], ["O", 0.7988, 0.6598, 0.8617], ["Ti", 0.2819, 0.501, 0.8828], ["O", 0.4189, 0.6426, 0.6028], ["O", 0.9935, 0.7677, 0.607], ["O", 0.7325, 0.3216, 0.6573], ["Hf", 0.4105, 0.2958, 0.8227], ["O", 0.137, 0.3234, 0.5858], ["Ti", 0.1737, 0.837, 0.7825], ["Ti", 0.3485, 0.2542, 0.9161], ["O", 0.1309, 0.7127, 0.9708], ["O", 0.6423, 0.6818, 0.6691], ["O", 0.3684, 0.8155, 0.8874], ["Ti", 0.3343, 0.0605, 0.7802], ["Ti", 0.8915, 0.3703, 0.5329], ["O", 0.6351, 0.9317, 0.9492], ["Hf", 0.6889, 0.3214, 0.8173], ["Hf", 0.4139, 0.7891, 0.7331], ["Hf", 0.2546, 0.7434, 0.9376], ["O", 0.5396, 0.5819, 0.5268], ["O", 0.3629, 0.3329, 0.9682], ["O", 0.478, 0.997, 0.9], ["O", 0.0268, 0.8367, 0.7851], ["Hf", 0.1011, 0.1883, 0.9125], ["O", 0.4747, 0.6233, 0.7389], ["O", 0.1081, 0.5481, 0.5836], ["O", 0.6523, 0.4824, 0.6163], ["O", 0.4354, 0.742, 0.8039], ["O", 0.0857, 0.5473, 0.7369], ["O", 0.8638, 0.3821, 0.4777], ["O", 0.7701, 0.1604, 0.5074], ["Hf", 0.6423, 0.6411, 0.7265], ["O", 0.7795, 0.4553, 0.8161], ["O", 0.9754, 0.7523, 0.7016], ["O", 0.6792, 0.0313, 0.5654], ["O", 0.7452, 0.3825, 0.5467], ["O", 0.5325, 0.4126, 0.805], ["O", 0.6713, 0.0617, 0.8756], ["O", 0.5718, 0.256, 0.5774], ["O", 0.3197, 0.474, 0.7835], ["Ti", 0.6841, 0.341, 0.5947], ["O", 0.8369, 0.8887, 0.9907], ["Hf", 0.286, 0.0002, 0.8824], ["O", 0.288, 0.5521, 0.9358], ["Hf", 0.1716, 0.4447, 0.5448], ["O", 0.8649, 0.7055, 0.9545], ["Hf", 0.8495, 0.5957, 0.9126], ["O", 0.917, 0.0098, 0.559], ["O", 0.9963, 0.7702, 0.8676], ["Hf", 0.0342, 0.0362, 0.8076], ["O", 0.0308, 0.4474, 0.5138], ["O", 0.0997, 0.855, 0.5385], ["O", 0.2151, 0.2885, 0.5169], ["O", 0.501, 0.2085, 0.9359], ["O", 0.9783, 0.1718, 0.7911], ["O", 0.2292, 0.9109, 0.9338], ["O", 0.8, 0.8614, 0.6976], ["O", 0.2517, 0.7841, 0.7414], ["O", 0.4942, 0.1149, 0.779], ["O", 0.8005, 0.8625, 0.9009], ["Ti", 0.8341, 0.2074, 0.6535], ["Ti", 0.6729, 0.8745, 0.5779], ["O", 0.3501, 0.7403, 0.5266], ["O", 0.7737, 0.154, 0.931], ["O", 0.3631, 0.8564, 0.5968], ["Hf", 0.5281, 0.0696, 0.8426], ["Hf", 0.9613, 0.578, 0.7003], ["Ti", 0.8724, 0.8432, 0.8548], ["Ti", 0.5661, 0.0011, 0.75], ["Ti", 0.064, 0.6359, 0.86], ["Hf", 0.6183, 0.0937, 0.9345], ["O", 0.4201, 0.7811, 0.6749], ["O", 0.3998, 0.9495, 0.749], ["O", 0.9896, 0.5917, 0.813], ["O", 0.6568, 0.4826, 0.7187], ["Ti", 0.706, 0.616, 0.6246], ["O", 0.2714, 0.1194, 0.9291], ["O", 0.7876, 0.2185, 0.5953], ["O", 0.6368, 0.6277, 0.7939], ["Ti", 0.5505, 0.1211, 0.5498], ["Ti", 0.3175, 0.7408, 0.8437], ["O", 0.5576, 0.2338, 0.8399]]}, "structure_after_r2scan": {"lattice_angstrom": [[12.219, 0.0, 0.0], [0.0, 12.219, 0.0], [0.0, 0.0, 33.162]], "sites_fractional": [["In", 0.0114, 0.9969, 0.4564], ["In", 0.2155, 0.2247, 0.4586], ["In", 0.0025, 0.5102, 0.4581], ["In", 0.2756, 0.7656, 0.4677], ["In", 0.4839, 0.0062, 0.458], ["In", 0.7649, 0.2573, 0.4562], ["In", 0.5543, 0.5456, 0.4626], ["In", 0.7746, 0.7806, 0.463], ["As", 0.1273, 0.3798, 0.4138], ["As", 0.3681, 0.136, 0.4131], ["As", 0.1459, 0.8757, 0.4141], ["As", 0.3898, 0.631, 0.4195], ["As", 0.6258, 0.38, 0.4177], ["As", 0.8823, 0.1229, 0.4123], ["As", 0.6278, 0.8848, 0.4182], ["As", 0.8794, 0.6375, 0.4136], ["In", 0.0039, 0.254, 0.3676], ["In", 0.2538, 0.0047, 0.367], ["In", 0.0104, 0.7568, 0.3694], ["In", 0.2593, 0.5059, 0.3704], ["In", 0.5018, 0.2564, 0.369], ["In", 0.7512, 0.0015, 0.3682], ["In", 0.5057, 0.7547, 0.3699], ["In", 0.7554, 0.5041, 0.37], ["As", 0.125, 0.125, 0.3224], ["As", 0.375, 0.375, 0.3224], ["As", 0.125, 0.625, 0.3224], ["As", 0.375, 0.875, 0.3224], ["As", 0.625, 0.125, 0.3224], ["As", 0.875, 0.375, 0.3224], ["As", 0.625, 0.625, 0.3224], ["As", 0.875, 0.875, 0.3224], ["In", 0.0, 0.0, 0.2763], ["In", 0.25, 0.25, 0.2763], ["In", 0.0, 0.5, 0.2763], ["In", 0.25, 0.75, 0.2763], ["In", 0.5, 0.0, 0.2763], ["In", 0.75, 0.25, 0.2763], ["In", 0.5, 0.5, 0.2763], ["In", 0.75, 0.75, 0.2763], ["As", 0.125, 0.375, 0.2303], ["As", 0.375, 0.125, 0.2303], ["As", 0.125, 0.875, 0.2303], ["As", 0.375, 0.625, 0.2303], ["As", 0.625, 0.375, 0.2303], ["As", 0.875, 0.125, 0.2303], ["As", 0.625, 0.875, 0.2303], ["As", 0.875, 0.625, 0.2303], ["In", 0.0, 0.25, 0.1842], ["In", 0.25, 0.0, 0.1842], ["In", 0.0, 0.75, 0.1842], ["In", 0.25, 0.5, 0.1842], ["In", 0.5, 0.25, 0.1842], ["In", 0.75, 0.0, 0.1842], ["In", 0.5, 0.75, 0.1842], ["In", 0.75, 0.5, 0.1842], ["As", 0.125, 0.125, 0.1382], ["As", 0.375, 0.375, 0.1382], ["As", 0.125, 0.625, 0.1382], ["As", 0.375, 0.875, 0.1382], ["As", 0.625, 0.125, 0.1382], ["As", 0.875, 0.375, 0.1382], ["As", 0.625, 0.625, 0.1382], ["As", 0.875, 0.875, 0.1382], ["In", 0.0061, 0.9947, 0.0937], ["In", 0.2487, 0.249, 0.0895], ["In", 0.0023, 0.4998, 0.0913], ["In", 0.246, 0.753, 0.0883], ["In", 0.4868, 0.0068, 0.0915], ["In", 0.7435, 0.2557, 0.0923], ["In", 0.4969, 0.5014, 0.0928], ["In", 0.7517, 0.7455, 0.0928], ["As", 0.1287, 0.3804, 0.0419], ["As", 0.3523, 0.1111, 0.0401], ["As", 0.1173, 0.8807, 0.041], ["As", 0.3696, 0.6102, 0.0426], ["As", 0.6071, 0.3705, 0.0447], ["As", 0.8823, 0.1294, 0.0544], ["As", 0.6146, 0.8695, 0.0525], ["As", 0.8714, 0.617, 0.0441], ["In", 0.9958, 0.2477, 0.0031], ["In", 0.206, 0.0179, 0.984], ["In", 0.9748, 0.7621, 0.9973], ["In", 0.2736, 0.468, 0.9901], ["In", 0.4837, 0.2394, 0.9989], ["In", 0.7375, 0.0167, 0.0178], ["In", 0.5126, 0.7317, 0.0049], ["In", 0.7663, 0.4596, 0.0039], ["O", 0.5495, 0.9864, 0.6936], ["O", 0.155, 0.4932, 0.8489], ["O", 0.7885, 0.5995, 0.5708], ["Ti", 0.8209, 0.114, 0.5532], ["O", 0.6188, 0.7082, 0.5865], ["Hf", 0.88, 0.8284, 0.7463], ["O", 0.7102, 0.2817, 0.7559], ["O", 0.4261, 0.0506, 0.5565], ["O", 0.3616, 0.0008, 0.8261], ["Hf", 0.5071, 0.8359, 0.9157], ["Ti", 0.4031, 0.6146, 0.5484], ["O", 0.9168, 0.988, 0.7591], ["O", 0.9813, 0.9378, 0.6433], ["Hf", 0.1114, 0.176, 0.5466], ["O", 0.1075, 0.1105, 0.4888], ["Hf", 0.8284, 0.1339, 0.7578], ["O", 0.3997, 0.7763, 0.9594], ["O", 0.9829, 0.5513, 0.8994], ["O", 0.6975, 0.6293, 0.4806], ["O", 0.931, 0.8497, 0.4768], ["O", 0.8508, 0.6312, 0.6444], ["O", 0.7542, 0.2911, 0.8711], ["O", 0.3165, 0.5036, 0.5328], ["O", 0.7654, 0.0722, 0.6516], ["O", 0.8664, 0.4478, 0.7174], ["O", 0.935, 0.1818, 0.8863], ["O", 0.1334, 0.0721, 0.8622], ["O", 0.8555, 0.2172, 0.7072], ["O", 0.9552, 0.2286, 0.542], ["Hf", 0.9578, 0.6037, 0.5911], ["Ti", 0.7456, 0.8254, 0.9488], ["O", 0.308, 0.2042, 0.7853], ["O", 0.9228, 0.428, 0.5852], ["Ti", 0.0299, 0.7535, 0.5047], ["O", 0.0753, 0.1199, 0.968], ["Ti", 0.7472, 0.3669, 0.711], ["Hf", 0.1567, 0.527, 0.7868], ["O", 0.9586, 0.653, 0.5325], ["O", 0.8093, 0.6564, 0.743], ["O", 0.5564, 0.1224, 0.495], ["O", 0.7397, 0.7939, 0.5293], ["O", 0.3663, 0.1755, 0.865], ["Ti", 0.0301, 0.3807, 0.62], ["O", 0.9036, 0.9878, 0.844], ["O", 1.0, 0.3073, 0.9412], ["Ti", 0.6849, 0.6528, 0.5372], ["O", 0.775, 0.4597, 0.9366], ["O", 0.7594, 0.1622, 0.8135], ["O", 0.2012, 0.6735, 0.8007], ["O", 0.7875, 0.8, 0.8033], ["O", 0.5794, 0.8073, 0.746], ["O", 0.5869, 0.9439, 0.8082], ["O", 0.7067, 0.0299, 0.7427], ["Ti", 0.4654, 0.7723, 0.6219], ["O", 0.5739, 0.7712, 0.8686], ["Ti", 0.9092, 0.8148, 0.6509], ["Hf", 0.8413, 0.299, 0.9276], ["O", 0.3732, 0.5898, 0.8513], ["Ti", 0.4037, 0.9006, 0.5429], ["Hf", 0.8129, 0.5955, 0.8032], ["O", 0.1233, 0.6687, 0.475], ["O", 0.1953, 0.6776, 0.8813], ["O", 0.3593, 0.9189, 0.4869], ["O", 0.543, 0.8711, 0.5387], ["Hf", 0.0416, 0.9271, 0.5853], ["O", 0.578, 0.8902, 0.6199], ["O", 0.369, 0.384, 0.8749], ["O", 0.0198, 0.5021, 0.6531], ["O", 0.8323, 0.3089, 0.9894], ["Hf", 0.6037, 0.7838, 0.8108], ["O", 0.9739, 0.2581, 0.6398], ["Hf", 0.4515, 0.5556, 0.7944], ["Hf", 0.683, 0.9436, 0.6646], ["O", 0.1976, 0.3092, 0.9064], ["O", 0.2144, 0.857, 0.8323], ["O", 0.6159, 0.1146, 0.9927], ["O", 0.1759, 0.9937, 0.775], ["O", 0.7818, 0.8554, 0.6154], ["O", 0.6217, 0.7285, 0.9535], ["Ti", 0.798, 0.138, 0.8667], ["O", 0.1431, 0.0506, 0.5807], ["O", 0.7826, 0.6442, 0.8593], ["Ti", 0.2777, 0.5051, 0.8824], ["O", 0.4182, 0.6371, 0.6012], ["O", 0.996, 0.7603, 0.6068], ["O", 0.732, 0.3172, 0.6558], ["Hf", 0.3969, 0.3017, 0.8212], ["O", 0.1383, 0.3133, 0.5867], ["Ti", 0.1658, 0.8317, 0.7782], ["Ti", 0.3392, 0.2556, 0.9147], ["O", 0.1167, 0.7177, 0.9669], ["O", 0.6344, 0.6792, 0.6672], ["O", 0.3562, 0.8178, 0.8853], ["Ti", 0.3296, 0.0561, 0.7766], ["Ti", 0.8958, 0.3652, 0.5311], ["O", 0.6246, 0.9308, 0.9459], ["Hf", 0.6795, 0.3183, 0.8142], ["Hf", 0.4049, 0.782, 0.7307], ["Hf", 0.2438, 0.7451, 0.9353], ["O", 0.5392, 0.5796, 0.5253], ["O", 0.3552, 0.3338, 0.9671], ["O", 0.4665, 0.9967, 0.8976], ["O", 0.0202, 0.8199, 0.7811], ["Hf", 0.0915, 0.1871, 0.9118], ["O", 0.466, 0.617, 0.7378], ["O", 0.1085, 0.5326, 0.5849], ["O", 0.6537, 0.4776, 0.6142], ["O", 0.4284, 0.739, 0.8022], ["O", 0.0781, 0.5426, 0.7363], ["O", 0.872, 0.381, 0.4764], ["O", 0.7763, 0.1579, 0.5062], ["Hf", 0.6343, 0.6361, 0.7247], ["O", 0.7766, 0.4472, 0.8096], ["O", 0.9707, 0.7501, 0.7003], ["O", 0.6865, 0.0274, 0.5636], ["O", 0.7472, 0.3787, 0.5439], ["O", 0.5275, 0.4145, 0.8052], ["O", 0.6595, 0.0656, 0.8733], ["O", 0.5766, 0.2492, 0.5749], ["O", 0.3143, 0.4587, 0.7878], ["Ti", 0.6875, 0.3363, 0.5919], ["O", 0.8298, 0.8921, 0.9865], ["Hf", 0.2791, 0.0023, 0.8814], ["O", 0.2809, 0.5567, 0.9354], ["Hf", 0.1769, 0.4337, 0.5457], ["O", 0.8514, 0.7044, 0.9527], ["Hf", 0.834, 0.5932, 0.9114], ["O", 0.9267, 0.0061, 0.5562], ["O", 0.9836, 0.7621, 0.8657], ["Hf", 0.0331, 0.0391, 0.8071], ["O", 0.0384, 0.4396, 0.514], ["O", 0.1035, 0.844, 0.5371], ["O", 0.2194, 0.2789, 0.5179], ["O", 0.4892, 0.2067, 0.9345], ["O", 0.9748, 0.1718, 0.7895], ["O", 0.2177, 0.9123, 0.9316], ["O", 0.7972, 0.8587, 0.6948], ["O", 0.243, 0.7804, 0.7366], ["O", 0.4895, 0.1011, 0.7753], ["O", 0.788, 0.8575, 0.8971], ["Ti", 0.8336, 0.2042, 0.6526], ["Ti", 0.6751, 0.872, 0.5748], ["O", 0.3481, 0.7371, 0.5249], ["O", 0.762, 0.154, 0.9296], ["O", 0.3681, 0.8507, 0.5941], ["Hf", 0.5175, 0.0677, 0.8391], ["Hf", 0.9533, 0.5764, 0.7003], ["Ti", 0.8664, 0.8448, 0.8522], ["Ti", 0.5633, 0.988, 0.7477], ["Ti", 0.0526, 0.6267, 0.8609], ["Hf", 0.606, 0.0924, 0.9322], ["O", 0.418, 0.7773, 0.6727], ["O", 0.394, 0.9409, 0.7465], ["O", 0.9859, 0.5827, 0.8123], ["O", 0.6501, 0.4786, 0.7158], ["Ti", 0.7031, 0.6124, 0.6232], ["O", 0.2621, 0.1185, 0.9279], ["O", 0.7926, 0.2163, 0.5935], ["O", 0.6304, 0.6232, 0.7917], ["Ti", 0.5554, 0.1142, 0.5482], ["Ti", 0.3078, 0.7405, 0.8412], ["O", 0.5439, 0.2306, 0.8334]]}, "definitions": "The barrier for holes is the channel's valence edge less the insulator's, and that for electrons is the insulator's conduction edge less the channel's. By our own rule, the glass's valence edge passes over one filled level for every 20 anions, which in oxides usually puts it 0.2 to 0.7 eV under the highest, and with nitrogen can put it further. Its conduction edge passes over up to as many empty levels that are spread over fewer than ten atoms.", "run_times": ["r²SCAN and HSE06 on the channel's crystal in our DFT code (8 atoms): 52 s on 16 vCPUs (AMD EPYC).", "melt, quench and vibrations of the glass with PET-MAD, 6 runs (102 atoms): 2,140 to 2,190 s each on 4 vCPUs (AMD EPYC).", "r²SCAN relaxation of the glass in our DFT code, 6 runs (102 atoms): 198 to 529 s each on 16 vCPUs (AMD EPYC, Intel Xeon).", "levels of the glass in our DFT code, once with HSE06 and twice with dielectric-dependent PBE0, 6 runs (102 atoms): 435 to 1,007 s each on 16 vCPUs (AMD EPYC, Intel Xeon).", "melt and quench of the insulator on the channel with PET-MAD, 10 runs (250 atoms): 838 to 1,617 s each on 16 vCPUs (AMD EPYC, Intel Xeon).", "r²SCAN relaxation of the stack in our DFT code, 10 runs (250 atoms): 435 to 1,362 s each on 16 vCPUs (AMD EPYC, Intel Xeon)."]}